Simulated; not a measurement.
{"property": "capture of carriers at a defect's level", "host": "germanium", "formula": "Ge", "space_group": "Fd-3m", "defect": "S on a site of Ge next to a vacancy of Ge", "symbol": "S_Ge–v_Ge", "level": "(-1/-2)", "series": ["Capture at the levels of S_Ge–v_Ge in germanium", "Capture at the (-1/-2) level of S_Ge in germanium, alone and with a neighbouring defect", "Capture at the (-1/-2) level of v_Ge in germanium, alone and with a neighbouring defect"], "method": "Every value is calculated by DFT, and not measured, in our plane-wave PAW DFT code. Each is under its method's name: the screened hybrid HSE06; DD-r²SCAN, which is r²SCAN with a share of 1/ε∞ = 0.065 of unscreened exact exchange; the middle-range hybrid HISS; or plain r²SCAN, whose gap is too narrow. The cell has 216 sites, on the measured lattice (at 298 K, doi:10.1107/S0021889875010965), with a shifted 2×2×2 k-mesh and smooth cutoffs centred on 360 eV (HSE06 and HISS) and 390 eV (DD-r²SCAN and r²SCAN). The defect's runs and the band edges take large frozen cores for Ge. Each charge's start came from a search of many sites, shapes and spins in r²SCAN and HSE06, on an earlier build. HSE06 relaxed those starts. To find two states that a downhill path joins, one charge's structure is then given the other charge and relaxed. Each method relaxed both states at those spins, and followed each along the line through the minima, with closed shells kept unpolarised. Lower electronic states were searched for at both minima's structures, and not at the other points. The points take a looser SCF tolerance than the default, which moved a test's energy by under 0.2 meV. Where the carrier leaves its orbital on the defect, the difference of the two curves is extended as a straight line. Levels have Kumagai and Oba's correction (Phys. Rev. B 89, 195205), and count from that method's own band edges. Cross-sections follow Alkauskas, Yan and Van de Walle (Phys. Rev. B 90, 075202), on each method's anharmonic curves. All take HSE06's electron–phonon coupling with the bands within 26 meV of the edge, uncorrected for the cell's charge, and a point charge's Sommerfeld factor at HSE06's harmonic mean mass. That analysis is by our own code. There is no spin–orbit coupling, dispersion term, vibrational entropy or narrowing of the gap by vibrations.", "lab_check": {"result": "This kind missed most of the marks that were set before it was compared with measurements. Only its levels passed. The figures are HSE06's, mostly for Si, Ge and GaN, and no gate oxide or silicon nitride was checked.", "levels": "Passed in HSE06 and DD-r²SCAN, and missed in the other two. 55 of 57 were found, and missed by 0.13 eV on average (10% of the gap), and by up to 0.67. DD-r²SCAN's missed by 0.13, HISS's by 0.18 and r²SCAN's by 0.28. Differences within a host missed by 0.14 eV, which is 90% of their mean size, though those over 0.2 eV had the right sign in 93% of pairs. The only three in oxides (Ga₂O₃ and ZnO) were all about 0.4 eV too shallow (34 to 71% of their depth). HSE06's gaps of GaN and AlN are 8% too narrow, and the other hybrids' 5 to 16% too wide. Oxides' gaps may be further off.", "relaxation_energies": "Missed. 20 were too large by 0.17 eV on average (53% of the measured mean), as an offset and not a factor, and the other hybrids' were larger still. In GaN about 0.07 eV of that comes from how the measured ones are defined. Changes within a host were good to 28%, and those over 0.1 eV had the right sign in 96% of pairs. Ten phonon energies were 37% too low, largely as they leave out the ions beyond the cell.", "light": "Missed. All 16 energies were too low, by 0.45 eV on average (17%; DD-r²SCAN's missed by 12% and HISS's by 11%) and by up to 1.3 in ZnO, though changes over 0.2 eV within a host all had the right sign. Ten widths in GaN were within 11% on average, but their order was unreliable.", "cross_sections": "Missed badly. 30 of 44 got a value. The 16 that release under three times their relaxation energy were off by a median factor of 10, and by up to 10⁵. The other 14 were off by a median factor of about 6,000, and by up to 10¹⁰ or more, nearly all too low, as were all 7 at attractive centres.", "barriers": "Missed. The cross-sections' own had a value for only 11, which missed by 0.02 eV on average, or as much as their size. Of the 16 classical barriers on the curves, 8 were under 0.1 eV, and the rest were 0.12 to 2.3 eV. So a high barrier or a small cross-section here doesn't show that the real capture is slow."}, "known_error": "A random sample, of 69 levels of 25 defects, was repeated in HSE06 in a cell about twice as large, at one k-point. In gaps over 2 eV the levels moved by 0.3% of the gap on average, the relaxation energies by 1.5% of their mean and the barriers by 5% of theirs. In narrower gaps those were 1.3%, 7% and 27%, the last mostly in a few cases. Cross-sections typically moved under twofold, but at worst by over 10⁵ (in Ge). By the later, fuller set of those repeats, about one in nine distances between the minima, and one in seven Huang–Rhys factors, moved by 10% or more. Searching 26 crossings in all coordinates changed their barriers by about 20% of their mean, and lowered 5 by over 0.1 eV. In a small cell, VASP's HSE06 repeated 172 sums of the two relaxation energies to 0.3% of their mean in the wider gaps, and to 0.5% in the narrower. In one more it ended in another electronic state, and was 55% higher. A barrier that rests on an extended curve is rough. Searching 61 defects again, with three times the random moves, found a lower state at 7 of their 183 stable charges (4%).", "definitions": "Q is the mass-weighted distance along the straight line from the higher charge's minimum (x = 0) to the lower's (x = 1). A charge's relaxation energy is its energy at the other's structure above its own minimum. Its phonon energy is from the cell's curvature along Q about that minimum, and its Huang–Rhys factor counts the phonons in its relaxation. A barrier on the curves is the least classical energy at which the two states meet, with the carrier at its band's edge. Tunnelling or a crossing off the line can make a real activation energy far lower, and a repulsive centre's field adds to it. Marcus's is (released − λ)²/4λ, for the mean relaxation energy λ, where the two are within twofold. A capture is inverted if it releases more than the final charge's relaxation energy. Light's energies are vertical ones, between the level and that band's edge. They're given where they lie in the gap and both charges keep the carrier on the defect, and don't show that it glows. A width is at half height, for a Gaussian. It takes one vibration along the line for all those in the cell, and so is narrower than they would give wherever soft and stiff ones both take part. A cross-section is for direct capture by many phonons alone, into one final structure, and is the coefficient over √(3kT/m), with the density-of-states mass. It leaves out capture through excited or hydrogen-like states, other vibrations, Auger capture and light, so a real one can be far larger. The carrier is taken to be in its band, though many oxides trap holes by themselves. A host's atom between the sites, with an empty site beside it, has sometimes just swung aside by about 1 Å, with its bonds whole. A small v is a vacancy.", "notes_with_values_in_HSE06_unless_they_name_another_method": ["Some of these results are doubtful; see the notes after them."], "band_gap_eV": {"HSE06": 0.79, "DD-r²SCAN": 0.7, "HISS": 1.06, "r²SCAN": 0.45}, "level_above_valence_band_eV": {"HSE06": 0.45, "DD-r²SCAN": 0.44, "HISS": 0.66}, "distance_between_the_minima_u½Å": {"HSE06": 1.68, "DD-r²SCAN": 1.58, "HISS": 2.74}, "longest_move_of_an_atom_Å": {"HSE06": 0.07, "DD-r²SCAN": 0.06, "HISS": 0.18}, "states": [{"charge": -1, "net_spin_μB": 1, "structure_in_HSE06": "One S lies on a 4-fold site of Ge, with 3 Ge at 2.41 Å. A 4-fold site of Ge is empty, 2.58 Å from the S.", "relaxation_energy_eV": {"HSE06": 0.05, "DD-r²SCAN": 0.05, "HISS": 0.11}, "phonon_energy_meV": {"HSE06": 12, "DD-r²SCAN": 13, "HISS": 13}, "Huang_Rhys_factor": {"HSE06": 4.4, "DD-r²SCAN": 3.8, "HISS": 8.6}}, {"charge": -2, "net_spin_μB": 0, "structure_in_HSE06": "One S lies on a 4-fold site of Ge, with 3 Ge at 2.41 Å. A 4-fold site of Ge is empty, 2.57 Å from the S.", "relaxation_energy_eV": {"HSE06": 0.06, "DD-r²SCAN": 0.06, "HISS": 0.16}, "phonon_energy_meV": {"HSE06": 14, "DD-r²SCAN": 14, "HISS": 13}, "Huang_Rhys_factor": {"HSE06": 4.5, "DD-r²SCAN": 4.1, "HISS": 12.0}}], "electron_capture": {"reaction": "S_Ge–v_Ge(-1) + e⁻ → S_Ge–v_Ge(-2)", "centre": "repulsive", "energy_released_eV": {"HSE06": 0.34, "DD-r²SCAN": 0.26, "HISS": 0.4}, "barrier_rests_on_an_extended_curve_in": "HSE06 and DD-r²SCAN", "barrier_on_the_curves_eV": {"HSE06": 0.18, "DD-r²SCAN": 0.16, "HISS": 0.08}, "Marcus's_barrier_eV": {"HSE06": 0.35, "DD-r²SCAN": 0.21, "HISS": 0.13}, "emitted_light_eV": {"HSE06": 0.28, "DD-r²SCAN": 0.2, "HISS": 0.24}, "its_width_at_0_K_eV": {"HSE06": 0.07, "DD-r²SCAN": 0.07, "HISS": 0.11}, "absorbed_light_that_frees_the_carrier_eV": {"HSE06": 0.39, "DD-r²SCAN": 0.31, "HISS": 0.51}, "doubts_on_the_cross_section": "In HSE06 the capture releases over three times its relaxation energy, where one vibration gives far too little, and other routes usually take over. The coupling is that of one of several orbitals of nearly the same energy, so the carrier's own may differ.", "direct_multiphonon_cross_section_at_300_K_cm²": {"HSE06": 2e-18, "DD-r²SCAN": 5.9e-18, "HISS": 6e-17}, "its_range_among_the_hybrids_in_decades": 1.5, "in_HSE06": {"coupling_eV_per_u½Å": 0.0062, "coupling_taken_at": "S_Ge–v_Ge(-2)", "Sommerfeld_factor_at_300_K": 0.17, "coefficient_at_300_K_cm³_per_s": 5.1e-11, "cross_section_cm²": {"150 K": 2.2e-20, "450 K": 1.4e-17}, "its_activation_energy_near_300_K_eV": 0.14}}, "hole_capture": {"reaction": "S_Ge–v_Ge(-2) + h⁺ → S_Ge–v_Ge(-1)", "centre": "attractive", "energy_released_eV": {"HSE06": 0.45, "DD-r²SCAN": 0.44, "HISS": 0.66}, "barrier_rests_on_an_extended_curve_in": "HSE06 and HISS", "barrier_on_the_curves_eV": {"HSE06": 0.93, "DD-r²SCAN": "not found, as the level stops moving"}, "Marcus's_barrier_eV": {"HSE06": 0.69, "DD-r²SCAN": 0.73, "HISS": 0.52}, "emitted_light_eV": {"HSE06": 0.4, "DD-r²SCAN": 0.39, "HISS": 0.56}, "its_width_at_0_K_eV": {"HSE06": 0.06, "DD-r²SCAN": 0.06, "HISS": 0.06}, "absorbed_light_that_frees_the_carrier_eV": {"HSE06": 0.51, "DD-r²SCAN": 0.5, "HISS": 0.82}, "doubts_on_the_cross_section": "In HSE06 the capture releases over three times its relaxation energy, where one vibration gives far too little, and other routes usually take over. An attractive centre often captures much faster through its hydrogen-like states.", "direct_multiphonon_cross_section_at_300_K_cm²": {"HSE06": 4e-23}, "in_HSE06": {"coupling_eV_per_u½Å": 0.024, "coupling_taken_at": "S_Ge–v_Ge(-1)", "Sommerfeld_factor_at_300_K": 5.9, "coefficient_at_300_K_cm³_per_s": 7.6e-16, "cross_section_cm²": {"150 K": "under 1e-24", "450 K": 8.2e-21}, "its_activation_energy_near_300_K_eV": 0.35}}, "agreement_between_methods": {"the_level_lies": {"in the gap's upper half": "HSE06, DD-r²SCAN and HISS"}, "the_lower_barrier_on_the_curves_is": {"the electron's": "HSE06 and HISS"}, "the_electron's_capture_is": {"inverted": "HSE06, DD-r²SCAN and HISS"}, "the_hole's_capture_is": {"inverted": "HSE06, DD-r²SCAN and HISS"}, "range_of_λ_among_the_hybrids_as_percent_of_its_mean": 101}, "atoms_in_HSE06": {"orbital_that_takes_the_carrier": "By Löwdin's projections at x = 0.5 and one k-point, which can make like atoms differ, it has 22% on Ge3 (mostly p), 6% on Ge2 (mostly p) and 5% on Ge1 (mostly p), and 25% on the half of the atoms that is furthest from the defect.", "bonds_and_near_distances_that_change_most_Å_from_-1_to_-2": ["Ge2–Ge1 3.245 → 3.145", "Ge3–S1 3.801 → 3.735", "Ge2–S1 3.786 → 3.735", "Ge12–Ge3 2.486 → 2.502", "Ge9–Ge13 2.476 → 2.460", "Ge10–Ge14 2.476 → 2.460", "Ge16–Ge8 2.474 → 2.460", "Ge7–Ge15 2.474 → 2.460", "Ge2–Ge11 2.490 → 2.503"], "shortest_distances_between_a_vacancy's_neighbours_Å": ["Ge–Ge 3.18 → 3.14 (4.00 in the perfect crystal)", "Ge–Ge 3.18 → 3.15 (4.00 in the perfect crystal)", "Ge–Ge 3.25 → 3.14 (4.00 in the perfect crystal)", "Ge–S 3.79 → 3.74 (4.00 in the perfect crystal)", "Ge–S 3.79 → 3.74 (4.00 in the perfect crystal)", "Ge–S 3.80 → 3.74 (4.00 in the perfect crystal)"], "columns": "atom | place at x = 0, in Å from the defect's middle | move to x = 1, in Å | moments at x = 0 and 1, in μB", "nearest_atoms": ["S1 | 0.74 -0.74 0.74 | 0.00 0.00 0.00 | 0.01 0.00", "Ge1 | -1.95 1.89 0.35 | 0.06 0.00 -0.01 | 0.09 0.00", "Ge2 | 0.35 1.89 -1.95 | -0.01 -0.01 0.07 | 0.09 0.00", "Ge3 | -1.93 -0.33 -1.93 | 0.04 -0.01 0.04 | 0.15 0.00", "Ge4 | -0.70 -2.10 2.11 | -0.01 0.00 -0.01 | 0.00 0.00", "Ge5 | 2.11 -2.10 -0.70 | -0.01 0.00 -0.01 | 0.00 0.00", "Ge6 | 2.10 0.70 2.10 | -0.01 0.01 -0.01 | 0.00 0.00", "Ge7 | 1.95 3.48 -0.83 | 0.01 0.02 -0.02 | 0.04 0.00", "Ge8 | -0.83 3.48 1.95 | -0.02 0.02 0.01 | 0.04 0.00", "Ge9 | -3.49 -1.95 -0.81 | -0.01 -0.01 -0.04 | 0.04 0.00", "Ge10 | -0.81 -1.95 -3.49 | -0.04 -0.01 -0.01 | 0.04 0.00", "Ge11 | -0.71 3.51 -3.51 | 0.01 -0.02 0.02 | 0.01 0.00", "Ge12 | -3.51 0.74 -3.52 | 0.02 -0.04 0.02 | 0.02 0.00", "Ge13 | -4.94 -3.45 -2.14 | -0.01 -0.02 0.00 | 0.02 0.00", "Ge14 | -2.14 -3.45 -4.94 | 0.00 -0.02 -0.01 | 0.02 0.00", "Ge15 | 3.45 4.94 -2.14 | 0.01 0.01 0.01 | 0.02 0.00", "Ge16 | -2.14 4.94 3.45 | 0.01 0.01 0.01 | 0.02 0.00"]}, "curves_in_HSE06": {"columns": "x | Q in u½Å | the cell's energy in eV above its own minimum, of S_Ge–v_Ge(-1) | of S_Ge–v_Ge(-2). Brackets mark a point that the curve leaves out, as one charge's electrons are changing their state there or before it, and a dash one that wasn't obtained.", "points": ["-6.85 | -11.48 | 2.517 | –", "-5.05 | -8.46 | 1.395 | –", "-3.49 | -5.85 | 0.641 | (1.156)", "-1.60 | -2.69 | 0.121 | 0.407", "0.00 | 0.00 | 0.000 | 0.061", "0.25 | 0.42 | 0.003 | 0.034", "0.50 | 0.84 | 0.014 | 0.015", "0.75 | 1.26 | 0.030 | 0.004", "1.00 | 1.68 | 0.053 | 0.000", "2.51 | 4.20 | (0.291) | 0.142", "4.09 | 6.86 | – | 0.606", "5.67 | 9.51 | – | 1.409", "7.30 | 12.23 | – | 2.614"]}, "host_crystal": {"primitive_cell_Å": ["0.0000 2.8289 -2.8289", "-2.8285 -2.8288 0.0000", "0.0000 2.8289 2.8289"], "supercell_matrix": [[3, 6, 3], [3, 0, 3], [3, 0, -3]], "nearest_image_Å": 17, "means_over_directions_in_HSE06": {"optical_permittivity": 15.36, "static_permittivity": 15.4}, "masses_of_one_band_and_valley_in_HSE06": {"electron": {"density_of_states": 0.21, "harmonic_mean": 0.12}, "hole": {"density_of_states": 0.39, "harmonic_mean": 0.077}}}, "notes_on_the_results": {"notes_with_values_in_HSE06_unless_they_name_another_method": ["In HSE06 and DD-r²SCAN S_Ge–v_Ge(-1) has a partly filled level, so its values are less sure.", "In HSE06 and DD-r²SCAN part of the carrier's orbital lies far from the defect's middle, so its values may depend on the cell's size.", "In DD-r²SCAN the level stops moving along the line before it reaches the valence band. An excited state, which an extended curve may follow, or other motions could still take it there, so this doesn't show that holes are captured slowly.", "In r²SCAN a carrier spread over the cell on relaxing, so there are no values."]}, "run_times": ["HSE06 relaxation and search for lower electronic states in our DFT code, 3 runs (215 atoms): 33 to 44 s each on one H100.", "HSE06 in our DFT code: both charges' relaxations, the points of both curves, and the searches for lower electronic states (215 atoms): 316 s on one H100.", "HSE06 relaxation of the perfect supercell, and band edges in the primitive cell, in our DFT code (216 atoms): 15 s on one H100.", "HSE06 electron–phonon couplings with the band edges in our DFT code (215 atoms): 267 s on one H100.", "DD-r²SCAN in our DFT code: both charges' relaxations, the points of both curves, and the searches for lower electronic states (215 atoms): 539 s on one H100.", "DD-r²SCAN relaxation of the perfect supercell, and band edges in the primitive cell, in our DFT code (216 atoms): 21 s on one H200.", "HISS in our DFT code: both charges' relaxations, the points of both curves, and the searches for lower electronic states (215 atoms): 401 s on one H100.", "HISS relaxation of the perfect supercell, and band edges in the primitive cell, in our DFT code (216 atoms): 36 s on one H200.", "r²SCAN in our DFT code: both charges' relaxations, the points of both curves, and the searches for lower electronic states (215 atoms): 2,929 s on 32 vCPUs (Intel Xeon).", "r²SCAN relaxation of the perfect supercell, and band edges in the primitive cell, in our DFT code (216 atoms): 46 s on 32 vCPUs (AMD EPYC)."]}